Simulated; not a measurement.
{"formula": "AlTaVO6", "space_group": "P4_2nm", "property": "magnetic ground state among collinear orders", "method": {"name": "r²SCAN+U (U = 1 eV on V)", "program": "dft", "known_error": "On oxides and halides with a U in our tests, it told rightly whether a magnet has a net moment or is an antiferromagnet in 158 of 184, missed measured ordered moments by 0.3 μB on average, and gave an order to 10 of 11 that really have none. Its competing phases and elements may have used one too. Put on one zero, their energies agreed within 0.13 meV per atom in nine of ten, but about one magnetic run in fifty ended in another state."}, "notes": ["The moments are spins alone, and a site's is that within a sphere whose radius is about 0.4 of its atom's shortest bond.", "A label such as O2 counts that element's sites, in the structure's order.", "The values with spin–orbit coupling rest on a further run, with no atom moved and the spins started along c. All the others leave it out.", "A U can give moments to a compound with one d electron that really has none, as it does the metal SrVO₃, and VO₂, whose ions really pair."], "caution": "Some of these results are doubtful; see the notes after them.", "values": {"magnetic_order": "antiferromagnetic", "kind_of_order_is_decided_in_this_method": true, "net_moment_μB_per_formula_unit": 0.0, "site_moments_μB": {"V": [0.82, -0.82], "O2": [0.03, -0.03]}, "with_spin_orbit": {"sizes_of_spin_moments_μB": {"V": 0.82}}, "without_it_on_the_same_k_points": {"sizes_of_spin_moments_μB": {"V": 0.82}}, "list_of_orders": [{"order": "spins opposed in all of the V–V pairs at 4.53 Å and half at 5.47 Å", "energy_meV_per_magnetic_atom": -1.2}, {"order": "the ground state's order (spins opposed in none of the V–V pairs at 4.53 Å and all at 5.47 Å)", "energy_meV_per_magnetic_atom": -1.1}, {"order": "spins opposed in half of the V–V pairs at 4.53 Å and half at 5.47 Å", "energy_meV_per_magnetic_atom": -1.0}, {"order": "spins opposed in none of the V–V pairs at 4.53 Å and half at 5.47 Å", "energy_meV_per_magnetic_atom": -0.6}, {"order": "parallel spins", "energy_meV_per_magnetic_atom": 0}]}, "structure": {"cell": {"a": 4.528, "c": 8.878}, "sites": [["Al", "2a", 0, 0, 0], ["Ta", "2a", 0, 0, 0.3383], ["V", "2a", 0, 0, 0.67], ["O", "4c", 0.1907, 0.1907, 0.8363], ["O", "4c", 0.2019, 0.2019, 0.1619], ["O", "4c", 0.2039, 0.2039, 0.4996]], "relaxed_in": "r²SCAN+U (U = 1 eV on V)", "starting_structure": "a calculated one from the Alexandria database"}, "ground_state": {"method": "r²SCAN+U", "program": "dft", "energy_above_hull_meV_per_atom": 24}, "notes_on_the_results": {"notes": ["By their coarse meshes of k-points, the list's energies can be several meV off.", "Spins are parallel out to 4.53 Å, and opposed in all of the V–V pairs at 5.47 Å and in none at 6.40 Å. The spins form alternating (001) layers, 4.4 Å apart.", "This is the lowest state found from eight collinear starts. The list's distances and energies, per V, are from rougher runs with fewer k-points, on the structure relaxed from parallel spins. With the full k-points, and relaxed only where that promised a gain, this state lies 1.1 meV per V below parallel spins. Relaxing this order promised next to no gain, so its structure is the one to which the parallel start relaxed. The order that is lowest in the list has no final run to set against this one, so the pattern of the opposed spins is in doubt. The list leaves out the state without moments, which lies at +827.", "The electrons with a U may settle in several states, and this is the lowest that a search found in this cell."]}}